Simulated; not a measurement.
{"formula": "SrScRh2", "space_group": "P4/mmm", "property": "plasma frequency and Fermi velocity", "method": {"name": "r²SCAN", "program": "The DFT code and BoltzTraP2 26.3.1", "known_error": "In our tests on 28 metals, its plasma frequencies missed the measured ones by 13% in the median and were mostly too high, most of all in the magnets Fe and FeSn, at 1.7 and 2.6 times the measured."}, "notes": ["BoltzTraP2 interpolated the bands from 252 irreducible k-points. The sums over the Fermi surface are at 300 K, without spin–orbit coupling. The plasma frequency is Drude's, unscreened. All electrons are taken to have one mean free path λ, which isn't calculated. Correlations that make electrons heavier are left out."], "values": {"plasma_frequency_eV": 5.36, "rms_fermi_velocity_1e5_m_per_s": 6.95, "resistivity_times_mean_free_path_1e-16_ohm_m2": 12.7, "lowest_plasma_frequency_eV": 4.24, "highest_plasma_frequency_eV": 5.83, "resistivity_times_mean_free_path_along_best_axis_1e-16_ohm_m2": 11.7, "resistivity_times_mean_free_path_along_worst_axis_1e-16_ohm_m2": 15.4}, "structure": {"cell": {"a": 3.294, "c": 7.201}, "sites": [["Sr", "1a", 0, 0, 0], ["Sc", "1b", 0, 0, 0.5], ["Rh", "2h", 0.5, 0.5, 0.295]], "relaxed_in": "r²SCAN", "starting_structure": "a calculated one from the Alexandria database"}, "ground_state": {"method": "r²SCAN", "program": "dft", "energy_above_hull_meV_per_atom": 99, "magnetic_order": "none"}, "notes_on_the_results": {"notes": ["The plasma frequency is 5.83 eV in the ab plane and 4.24 along c, with a root mean square of 5.36. On their own k-mesh, these sums have 0.44 states per eV and atom at the Fermi level.", "The resistivity times λ is 11.7 × 10⁻¹⁶ Ω m² in the ab plane and 15.4 along c, with a harmonic mean of 12.7."]}, "run_times": {"this_property": ["r²SCAN single point with band energies, 3 runs (4 atoms, 576 k-points): from 18 s (bands at 105 k-points) to 24 s (bands at 320 k-points) on 4 vCPUs (Intel Xeon), summing to 60 s.", "BoltzTraP2, band interpolation and Boltzmann transport, 2 runs (4 atoms, 6 bands): 11 s (105 irreducible k-points) and 14 s (252 irreducible k-points) on 4 vCPUs (AMD EPYC).", "Together these used 5.7 vCPU-minutes."]}}